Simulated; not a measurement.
{"formula": "SrTa4O11", "space_group": "P6_322", "property": "Pockels effect", "method": {"name": "r²SCAN perturbation theory for χ⁽²⁾, the Raman tensors, the Born charges and the vibrations at Γ, in a clamped cell at 0 K and at low optical frequency", "program": "The DFT code, with our own scripts for combining those by Veithen, Gonze and Ghosez's formula", "known_error": "In our tests on ten bulk crystals with gaps over 1.5 eV in r²SCAN, a main entry was typically 16% from the measured one and 0.6 to 1.3 times it, but three or four times off against films of AlN and GaN, and other entries were rougher."}, "notes": ["r is in Voigt's notation, with x along a and z along c. Symmetry gives the entries that aren't listed, and all change sign in the inverted crystal.", "Each largest value is over all polarisations of the light and directions of the field. The field's sense, which isn't given, is the one that makes r positive, and its parts' signs follow that.", "A field E changes the refractive index n by −n³rE/2.", "The values leave out spin–orbit coupling.", "The remaining notes are on the crystal's structure and ground state.", "In a wide-gap oxide of Ti, V, Nb, Ta, Mo or W, the gap in r²SCAN is typically 0 to 15% below the measured edge of absorption, by our tests.", "With spin–orbit coupling a gap in r²SCAN is usually too narrow, so it needn't be nearer the real one than the gap without."], "structure": {"cell": {"a": 6.263, "c": 12.356}, "sites": [["Sr", "2c", "1/3", "2/3", 0.25], ["Ta", "2d", "1/3", "2/3", 0.75], ["Ta", "6g", 0.6433, 0, 0], ["O", "4f", "1/3", "2/3", 0.0342], ["O", "6g", 0.2448, 0, 0], ["O", "12i", 0.0624, 0.4343, 0.6542]], "relaxed_in": "r²SCAN", "starting_structure": "a measured one from the Crystallography Open Database"}, "values": {"largest_r_pm_per_V": 0.84, "largest_n3r_pm_per_V": 8.85, "largest_n3r_over_the_permittivity_along_the_field_pm_per_V": 0.25, "of_the_largest_r": {"light_polarised": "at θ = 45° from z, at any φ", "field": "at θ = 90° from z and at the light's φ plus 90°", "electrons_part_pm_per_V": 0.0, "ions_part_pm_per_V": 0.84, "clamped_permittivity_along_the_field": 35.7, "vibrations_that_give_most": [{"frequency_cm-1": 108, "part_pm_per_V": 1.17, "kinetic_energy": "65% on Ta and 27% on Sr"}, {"frequency_cm-1": 409, "part_pm_per_V": -0.3, "kinetic_energy": "98% on O"}]}, "r_pm_per_V": {"r41": -0.84}, "electrons_parts_pm_per_V": {"r41": 0.0}, "ions_parts_pm_per_V": {"r41": -0.84}, "refractive_indices_for_light_polarised": {"across c": 2.164, "along c": 2.226}}, "ground_state": {"method": "r²SCAN", "program": "dft", "energy_above_hull_meV_per_atom": 0, "magnetic_order": "none"}, "notes_on_the_results": {"notes": ["The electrons' response keeps r²SCAN's own gap, which is about 4.1 eV on its k-mesh, though a mesh can miss the band edges. The cell is clamped, as above its acoustic resonances, so the part that a piezoelectric strain adds is left out.", "The product n³r is largest for about the same light and field as r.", "The ratio of n³r to the clamped permittivity along the field is largest for about the same light and field as r."]}, "run_times": {"this_property": ["r²SCAN DFPT Raman tensors and χ⁽²⁾ with their ground state (32 atoms, 18 k-points, 32-point k-mesh for the field's response in a reduced basis): 16 min on 16 vCPUs (AMD EPYC).", "r²SCAN DFPT Γ-point phonons, permittivity and Born charges with their ground state (32 atoms, 32 k-points, 32-point k-mesh for the field's response in a reduced basis): 16 min on 16 vCPUs (Intel Xeon).", "Together these used 8.5 vCPU-hours."]}}